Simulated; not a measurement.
{"formula": "GaI2Cl", "space_group": "P-1", "property": "effective masses", "method": {"name": "r²SCAN+rVV10 without spin–orbit coupling or phonons, as the bare bands' conductivity masses, averaged over each edge's carriers at 300 K", "program": "The DFT code and BoltzTraP2 26.3.1"}, "notes": ["A carrier's mass is the harmonic mean over directions.", "The distance to the next band is the least at one k-point, among the states within 0.1 eV of the edge.", "Spin–orbit coupling on its heavy atoms can change the masses markedly.", "Coordinates of k are in the reciprocal axes of the conventional cell.", "The remaining notes are on the crystal's structure and ground state.", "In a crystal of molecules, the gap in r²SCAN+rVV10 was typically 35 to 45% narrower than by G₀W₀ in our tests.", "With spin–orbit coupling a gap in r²SCAN+rVV10 is usually too narrow, so it needn't be nearer the real one than the gap without."], "caution": "Some of these results are doubtful; see the notes after them.", "values": {"electron_mass_mₑ": 1.2, "electron_masses_by_direction_mₑ": {"at 6° from [011]": 0.62, "at 18° from [01−1]": 1.6, "at 18° from the normal to the bc plane": 2.9}, "electron_density_of_states_mass_mₑ": 1.3, "effective_density_of_conduction_states_at_300_K_per_cm3": 3.5e+19, "conduction_bottom_at": "Γ", "distance_to_the_next_conduction_band_eV": 0.66, "hole_mass_mₑ": 3.3, "hole_masses_by_direction_mₑ": {"at 12° from the normal to the ab plane": 2.0, "at 12° from b": 3.3, "at 14° from the normal to the bc plane": 8.9}, "hole_density_of_states_mass_mₑ": 5.2, "effective_density_of_valence_states_at_300_K_per_cm3": 2.9e+20, "valence_top_at": "near k = (0.23, 0.28, 0.18)", "distance_to_the_next_valence_band_eV": 0.15}, "structure": {"cell": {"a": 7.324, "b": 7.965, "c": 7.396, "alpha": 59.33, "beta": 60.49, "gamma": 56.86}, "sites": [["Ga", "2i", 0.0186, 0.3602, 0.3591], ["I", "2i", 0.1499, 0.6699, 0.2169], ["I", "2i", 0.339, 0.0231, 0.3073], ["Cl", "2i", 0.2626, 0.5049, 0.7626]], "relaxed_in": "r²SCAN+rVV10", "starting_structure": "a calculated one from the Open Quantum Materials Database"}, "ground_state": {"method": "r²SCAN+rVV10", "program": "dft", "energy_above_hull_meV_per_atom": 9, "magnetic_order": "none"}, "notes_on_the_results": {"notes": ["With spin–orbit coupling the valence top is at Γ, so the holes' masses may differ from these.", "The remaining notes are on the crystal's structure and ground state.", "The crystal's relaxation moved far from the starting structure."], "on_the_method": {"known_error": "We have no test on crystals of molecules or on bands as narrow as its holes', whose masses depend strongly on the functional, and whose real carriers often hop as small polarons."}}, "run_times": {"this_property": ["r²SCAN+rVV10 single point with band energies, 5 runs (8 atoms, 36 k-points): from 6 s (bands at 106 k-points) to 12 s (bands at 286 k-points) on 16 vCPUs, summing to 43 s.", "r²SCAN+rVV10 single point with band energies (8 atoms, 36 k-points, bands at 1 k-point): 4 s on 4 vCPUs (AMD EPYC).", "BoltzTraP2, band interpolation and Boltzmann transport (8 atoms, 4 bands, 620 irreducible k-points): 7 s on 4 vCPUs (Intel Xeon).", "Together these used 12 vCPU-minutes."]}}